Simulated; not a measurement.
{"formula": "LiGaBr3", "space_group": "P2_1/m", "property": "band gap", "method": {"name": "HSE06, without phonons or spin–orbit coupling, but for the values that name the coupling", "program": "dft", "known_error": "In our tests on ten ionic halides to which it gave 4 to 6 eV, HSE06 was 1.1 to 2.6 eV narrower than the measured band gap."}, "notes": ["HSE06's band edges were sought on its k-mesh, at points where the ground state's bands lie at or near their edges, and where its own levels pointed to a narrower gap. So a place that symmetry doesn't fix is usually taken from those bands, and is only rough.", "Coordinates of k are in the reciprocal axes of the conventional cell."], "values": {"band_gap_eV": 4.2, "gap_type": "indirect, but nearly direct", "valence_top_at": "near k = (0.17, 0, −0.34)", "conduction_bottom_at": "zone-boundary point k = (0, 0, 0.5)", "least_direct_gap_eV": 4.22, "least_direct_gap_at": "zone-boundary point k = (0, 0, 0.5)", "band_gap_with_spin_orbit_eV": 4.17}, "structure": {"cell": {"a": 6.504, "b": 10.339, "c": 7.876, "beta": 92.88}, "sites": [["Li", "2a", 0, 0, 0], ["Li", "2d", 0.5, 0, 0.5], ["Ga", "2e", 0.0242, 0.25, 0.539], ["Ga", "2e", 0.1361, 0.25, 0.254], ["Br", "2e", 0.6597, 0.25, 0.5697], ["Br", "2e", 0.8625, 0.25, 0.0388], ["Br", "4f", 0.1695, 0.0669, 0.6917], ["Br", "4f", 0.3425, 0.069, 0.1802]], "relaxed_in": "r²SCAN+rVV10", "starting_structure": "a calculated one from the Materials Project"}, "ground_state": {"method": "r²SCAN+rVV10", "program": "dft", "energy_above_hull_meV_per_atom": 0, "band_gap_eV": 3.59, "magnetic_order": "none"}, "notes_on_the_results": {"notes": ["At their nearest, the two edges' k-points lie 0.21 Å⁻¹ apart.", "The gap with spin–orbit coupling is HSE06's, less the 0.03 eV that the coupling takes from the gap in r²SCAN on this structure."]}, "run_times": {"this_property": ["HSE06 single point with band energies (20 atoms, 12 k-points, bands at 7 k-points): 36 s on 16 vCPUs (AMD EPYC).", "r²SCAN single point (20 atoms, 24 k-points): 15 s on 4 vCPUs (AMD EPYC).", "r²SCAN single point (20 atoms, 72 k-points): 10 s on 16 vCPUs (AMD EPYC).", "r²SCAN single point with band energies, 2 runs (20 atoms, 24 k-points): 10 s (bands at 38 k-points) and 12 s (bands at 58 k-points) on 16 vCPUs (AMD EPYC).", "r²SCAN single point with band energies (20 atoms, 24 k-points, bands at 11 k-points): 10 s on 4 vCPUs (AMD EPYC).", "r²SCAN+SOC single point with band energies (20 atoms, 24 k-points, with a search for the band edges over many further k-points): 22 s on 16 vCPUs (AMD EPYC).", "Together these used 26 vCPU-minutes.", "Of these, the runs added for a study of the band edges with spin–orbit coupling (methods run: r²SCAN, r²SCAN+SOC) used 16 vCPU-minutes.", "A calculation may also rest on runs that weren't added for it."]}}